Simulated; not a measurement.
{"formula": "Zr4CoBi2", "space_group": "I4/mcm", "property": "electric field gradients and quadrupole couplings", "method": {"name": "r²SCAN", "program": "dft", "known_error": "In our tests on 74 crystals, 83 quadrupole couplings of various elements lay typically 10% from the measured ones, and within 25% four times in five, though small ones can be far off."}, "notes": ["The gradients are for atoms at rest. Vzz is the tensor's principal value of largest size. A coupling is the size of eQVzz/h, for the isotope's tabulated quadrupole moment Q (Stone, IAEA, INDC(NDS)-0833, 2021, and for Bi arXiv:2503.19488). The gradients are calculated with harder PAW data than usual, which can change the gradients at elements other than Bi by about a tenth.", "Spin–orbit coupling is left out, which can move the gradients at and beside Bi. In our tests it moved some heavy elements' by next to nothing, and Bi's in Bi₂Se₃ by over half.", "The remaining notes are on the crystal's structure and ground state.", "r²SCAN puts the magnetic metals Cr, Fe and Co too low in energy beside many of their compounds, so one that has been made can seem unstable, most of all where that element is among its competing phases."], "caution": "Some of these results are doubtful; see the notes after them.", "structure": {"cell": {"a": 11.129, "c": 5.225}, "sites": [["Zr", "16k", 0.0815, 0.1966, 0], ["Co", "4a", 0, 0, 0.25], ["Bi", "8h", 0.1407, 0.6407, 0]], "relaxed_in": "r²SCAN", "starting_structure": "a calculated one, made by putting other elements into a structure from the Materials Project or the Crystallography Open Database and relaxing it with the learned potential PET-OMat"}, "values": {"sites": {"Zr": {"Vzz_1e21_V_per_m2": 5.29, "asymmetry": 0.1, "isotope": "91Zr", "quadrupole_coupling_size_MHz": 22.5, "highest_NQR_line_MHz": 6.73}, "Co": {"Vzz_1e21_V_per_m2": 4.24, "asymmetry": 0.0, "isotope": "59Co", "quadrupole_coupling_size_MHz": 43.0, "highest_NQR_line_MHz": 9.22}, "Bi": {"Vzz_1e21_V_per_m2": 13.1, "asymmetry": 0.56, "Vzz_axis": "along c", "isotope": "209Bi", "quadrupole_coupling_size_MHz": 133, "highest_NQR_line_MHz": 21.6}}}, "ground_state": {"method": "r²SCAN", "program": "dft", "energy_above_hull_meV_per_atom": 11, "magnetic_order": "none"}, "notes_on_the_results": {"notes": ["By Löwdin's projections, Bi's p orbital along the axis of Vzz holds 1.25 electrons, and the two across it 1.24 each on average. These counts move charge from anions to cations, so they compare only between sites with like neighbours, and to about 0.03 electron. In our tests an imbalance of under 0.2 electron followed the gradient poorly.", "At Zr and Co, a coarser mesh of k-points may change the gradient by up to a quarter, or by 0.04 × 10²¹ V/m² where it is small."]}, "run_times": {"this_property": ["r²SCAN single point with electric field gradients (14 atoms, 648 k-points, 800 eV cutoff): 50 s on 16 vCPUs (AMD EPYC).", "r²SCAN single point with electric field gradients (14 atoms, 320 k-points, 800 eV cutoff): 2.0 min on 4 vCPUs (AMD EPYC).", "r²SCAN single point (14 atoms, 320 k-points): 62 s on 4 vCPUs (AMD EPYC).", "Together these used 26 vCPU-minutes."]}}